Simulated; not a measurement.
{"formula": "CuAl", "space_group": "Pnma", "property": "plasma frequency and Fermi velocity", "method": {"name": "r²SCAN", "program": "The DFT code and BoltzTraP2 26.3.1", "known_error": "In our tests on 28 metals, its plasma frequencies missed the measured ones by 13% in the median and were mostly too high, most of all in the magnets Fe and FeSn, at 1.7 and 2.6 times the measured."}, "notes": ["BoltzTraP2 interpolated the bands from 819 irreducible k-points. The sums over the Fermi surface are at 300 K, without spin–orbit coupling. The plasma frequency is Drude's, unscreened. All electrons are taken to have one mean free path λ, which isn't calculated. Correlations that make electrons heavier are left out."], "caution": "The crystal's structure or ground state is in some doubt; see the notes after the results.", "structure": {"cell": {"a": 5.146, "b": 4.07, "c": 5.08}, "sites": [["Cu", "4c", 0.0423, 0.25, 0.1472], ["Al", "4c", 0.1464, 0.25, 0.634]], "relaxed_in": "r²SCAN", "starting_structure": "a calculated one from the Alexandria database"}, "values": {"plasma_frequency_eV": 6.74, "rms_fermi_velocity_1e5_m_per_s": 10.7, "resistivity_times_mean_free_path_1e-16_ohm_m2": 12.1, "lowest_plasma_frequency_eV": 6.53, "highest_plasma_frequency_eV": 7.04, "resistivity_times_mean_free_path_along_best_axis_1e-16_ohm_m2": 10.9, "resistivity_times_mean_free_path_along_worst_axis_1e-16_ohm_m2": 13.4}, "ground_state": {"method": "r²SCAN", "program": "dft", "energy_above_hull_meV_per_atom": 31, "magnetic_order": "none"}, "notes_on_the_results": {"notes": ["The plasma frequency is 7.04 eV along a, 6.64 along b and 6.53 along c, with a root mean square of 6.74.", "The resistivity times λ is 10.9 × 10⁻¹⁶ Ω m² along a, 12.2 along b and 13.4 along c, with a harmonic mean of 12.1.", "The remaining notes are on the crystal's structure and ground state.", "The crystal lies 31 meV per atom above another structure of this formula, a measured one (COD 9017528) in space group C2/m."]}, "run_times": {"this_property": ["r²SCAN single point with band energies (8 atoms, 420 k-points, bands at 128 k-points): 13 s on 4 vCPUs (AMD EPYC).", "r²SCAN single point with band energies, 4 runs (8 atoms, 420 k-points): from 6 s (bands at 324 k-points) to 9 s (bands at 819 k-points) on 16 vCPUs (AMD EPYC), summing to 30 s.", "BoltzTraP2, band interpolation and Boltzmann transport, 3 runs (8 atoms, 6 bands): from 10 s (324 irreducible k-points) to 18 s (819 irreducible k-points) on 4 vCPUs (AMD EPYC), summing to 41 s.", "Together these used 12 vCPU-minutes."]}}